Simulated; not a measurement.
{"formula": "Ba2AgRhO6", "space_group": "I4/m", "property": "orbital make-up of the electronic states", "method": {"name": "r²SCAN, with Löwdin's projections of the states", "program": "our DFT code", "known_error": "In our tests on 61 crystals, our DFT code and VASP agreed within 0.05 eV on a centre and 1 point on a share nine times in ten, but another choice of orbitals often changes a share by 10 to 60% of itself, and typically moves a centre by 0.1 eV, or by 0.3 for an early metal's d and 0.7 for a metal's p."}, "notes": ["Our DFT code projects the states on free atoms' orbitals, made orthogonal by Löwdin's method, and our own script averages over energy, so counts and shares are approximate.", "A shell's centre is the mean energy of the middle 80% of its filled states, over all its element's atoms, and its marks are the means around their 10% and 90% points. Its count includes its share of the bonds, so a formally empty shell has one too.", "What a shell has below the lowest energy that is counted, as in the 2s bands of N, O and F, is left out, so its count can be short.", "Energies are from the Fermi level, and states are counted down to −12 eV, or −17 for Ba 5p. A shell may have gaps between its marks, so its centre is a mean and needn't be a level. Weight in a distant band can pull a mark far out, and the centre too.", "Densities of states are of both spins, and are converged to about 5%, except beside narrow peaks and in dips. Those at the Fermi level are averaged over about 0.1 eV, so beside a steep edge they take in its tail.", "The rest of the states lies in shells that aren't named, such as most elements' outer s, or in no orbital, as between the atoms. Most metals' empty p shells aren't projected on, so their neighbours' counts and shares take in part of that weight.", "The empty d shell of Ba is projected on for the shares, and not for the counts.", "The d shell of Ba is wide enough to take in part of the neighbours' states, so its weight at the Fermi level can be too high.", "These states are calculated without spin–orbit coupling, which would split Ba 5p.", "The remaining notes are on the crystal's structure and ground state.", "Without a U, r²SCAN can turn an insulating oxide or halide with moments into a metal.", "r²SCAN can give a metal moments that are too large, or that the real one lacks, and can choose the wrong order."], "caution": "The crystal's structure or ground state is in some doubt; see the notes after the results.", "structure": {"cell": {"a": 5.663, "c": 8.865}, "sites": [["Ag", "2a", 0, 0, 0], ["Ba", "4d", 0, 0.5, 0.25], ["Rh", "2b", 0, 0, 0.5], ["O", "4e", 0, 0, 0.284], ["O", "8h", 0.2123, 0.3085, 0]], "relaxed_in": "r²SCAN", "starting_structure": "a calculated one from the Alexandria database"}, "values": {"filled_shells": {"Ag 4d": {"electrons_per_atom": 9.3, "centre_eV": -3.63, "lower_mark_eV": -5.5, "upper_mark_eV": -1.1}, "Ba 5p": {"electrons_per_atom": 5.9, "centre_eV": -10.92, "lower_mark_eV": -11.2, "upper_mark_eV": -9.8}, "Rh 4d": {"electrons_per_atom": 6.5, "centre_eV": -4.8, "lower_mark_eV": -6.5, "upper_mark_eV": -1.0}, "O 2p": {"electrons_per_atom": 5.0, "centre_eV": -2.55, "lower_mark_eV": -5.8, "upper_mark_eV": -0.7}}, "states_at_the_fermi_level_per_eV_per_atom": 0.2, "mean_states_per_eV_per_atom_in_ranges_from_the_fermi_level": {"−1.5 to 0 eV": 0.9, "−0.3 to 0 eV": 0.23, "0 to 0.3 eV": 0.21, "0 to 1.5 eV": 0.27}, "shares_at_the_fermi_level_percent": {"O 2p": 56, "Ag 4d": 26, "Rh 4d": 12, "Ba 5d": 1, "the rest": 5}, "states_at_the_fermi_level_per_eV_per_atom_of_its_element": {"Ag 4d": 0.5, "Ba 5d": 0.011, "Rh 4d": 0.23, "O 2p": 0.18}}, "ground_state": {"method": "r²SCAN", "program": "our DFT code", "energy_above_hull_meV_per_atom": 49, "magnetic_order": "ferromagnetic"}, "notes_on_the_results": {"notes": ["Within 1.5 eV of the Fermi level the density of states, per eV and atom and averaged over about 0.1 eV, is highest (1.47) at −1.35 eV. It stays above half of that from −2.28 to −0.53 eV, which reaches beyond those 1.5 eV. Within 1.5 eV of the Fermi level it is lowest (0.000) at +1.40 eV.", "The remaining notes are on the crystal's structure and ground state.", "The crystal's relaxation began in space group C2/m with 10 atoms in the primitive cell, and ended within 0.03 Å of the higher symmetry of space group I4/m.", "The ground state leaves out spin–orbit coupling, which is strong on Rh, and can change or remove the moments, and with them the order and any gap."]}, "run_times": {"this_property": ["Our DFT code, r²SCAN single point with density of states, 2 runs (20 atoms, 180 k-points, 968-point k-mesh for the density of states, spin-polarised): 4.4 to 6.0 min each on 16 vCPUs (AMD EPYC).", "Of these, the runs added for the analysis of the shells (methods run: r²SCAN) used 97 vCPU-minutes.", "Of these, the runs added for the analysis of the Fermi level (methods run: r²SCAN) used 70 vCPU-minutes.", "A calculation may also rest on runs that weren't added for it."]}}